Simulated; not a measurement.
{"material": "amorphous SiO₂/largely crystalline HfO₂ with an oxide layer of 50% Ba and 50% Pa", "family": "dipole layers between amorphous silica and largely crystalline hafnia", "design": {"dopant": "Ba", "codopant": "Pa", "share": 50}, "added_cations_1e14_per_cm2": {"Ba": 3.63, "Pa": 3.63}, "method": "Learned potentials made this structure. NEP89 quenched the two films, and PET-MAD relaxed them, and then, with every mass set to 25 u, melted the middle of the stack at 5000 K, held it at 3200 K for 4.5 ps, cooled it to 1400 K in 9 ps and then to 100 K, and relaxed it. r²SCAN at 500 eV (PAW, Γ point, dipole correction) then relaxed it for up to 12 steps, towards 0.12 eV/Å. Atoms tagged 0 stayed where the potentials put them, and those tagged 2 moved as one body. The undoped stacks' and crystalline oxides' values were calculated beforehand in the DFT code, with the same PAW files. A threshold shift is the vacuum step of a blank, which is the same stack with a layer of HfO₂, less this stack's.", "check_against_measurements": "This method missed its check: for six elements, differences between mean shifts were 0.32 V off, where 0.25 was allowed and predicting no change gives 0.44. That supports a large change's direction, and not its size. The other quantities are unchecked. No measured shift was compared for Ba. No measured shift was compared for Pa.", "limits": "There is no silicon channel, gate metal or fixed charge, and the layer was put at the interface by hand. The potentials have no explicit long-range electrostatics. PET-MAD's energies favour large dipoles more than r²SCAN's do, so it probably exaggerates differences between layers. The slab's free faces can set its gap. The melt's height is fixed by an assumed volume for each oxide, which the added thickness mostly repeats.", "note": "This is one small glass. Its step scatters from glass to glass by 0.6 to 1.2 V, depending on the layer, so only the mean of many is a prediction. A state's shares are as the DFT code divides it among the atoms, and another division would give other shares.", "zero_of_the_shifts": "The blank only adds HfO₂ to HfO₂, which should shift nothing, yet its vacuum step lies 0.26 ± 0.05 V from that of the stack with no layer, for an unknown cause. So the zero of these shifts is unsure by about that much, and those from the blank were mostly more negative than the measured ones.", "threshold_shift_of_all_cells_V": {"mean": -0.665, "standard_error": 0.073, "cells": 128, "mean_from_the_stack_with_no_layer": -0.401}, "r2SCAN": {"vacuum_step_hafnia_less_silica_eV": -1.544, "slab_gap_eV": 2.428, "highest_filled_state_shares": {"Si": 0.03, "O": 0.95, "Hf": 0.0, "Ba": 0.02, "Pa": 0.0}, "lowest_empty_state_shares": {"Si": 0.0, "O": 0.14, "Hf": 0.0, "Ba": 0.0, "Pa": 0.85}, "threshold_shift_V": -0.239, "largest_force_left_eV_per_angstrom": 0.599, "dopants": {"Ba": {"effective_coordination_number": 4.7, "oxygen_bond_angstrom": 2.668, "share_of_its_oxygens_on_Si": 0.88, "share_of_its_oxygens_on_Hf": 0.12}, "Pa": {"effective_coordination_number": 5.99, "oxygen_bond_angstrom": 2.201, "share_of_its_oxygens_on_Si": 0.45, "share_of_its_oxygens_on_Hf": 0.55}}, "Si_O_Si_bridges": 40, "oxygens_on_one_Si": 17, "O_O_bonds": 0}, "structure_from_the_learned_potentials": {"cell_angstrom": [10.5, 10.5, 30.0], "elements": "Si Si Si O O Si O Si O O O O O Si O Si O Si O O O Si O O Si O O O O O Si Si Si O Si Si O Si O O O O Si O Si O O O O O Si Si O O O Si Si O O O Si O O Si O O O O O O O O O O Hf O Hf Hf Hf O O Hf O O O O O O Hf Hf O Hf Hf O O Hf Hf O O Hf Hf Hf O O O Hf O Hf O Hf Hf O O O O O Hf O O Hf O O O O O O O O O O Hf O O O O O Hf O O Hf O O O Hf O O Ba O O Ba O O O O O Pa Pa Ba O Pa Ba O O O O Pa", "tags": "0111111110000101010111011111001000110011111001111100000000010000100101112111222211211221122121221212212121112212111211221111212112112221212222211111111111111111111111", "positions_angstrom": [[6.223, 4.49, 6.691], [6.584, 4.881, 9.629], [8.213, 2.577, 10.894], [5.239, 3.838, 15.634], [2.128, 2.738, 12.789], [1.737, 5.988, 10.438], [1.002, 4.942, 9.423], [1.724, 4.289, 12.749], [2.497, 5.045, 11.48], [4.187, 0.811, 6.041], [7.568, 8.087, 6.143], [6.368, 3.982, 8.219], [7.666, 4.291, 5.944], [6.176, 4.913, 14.88], [9.73, 7.758, 7.624], [8.135, 2.786, 14.059], [4.166, 2.169, 8.235], [0.98, 10.483, 15.852], [9.373, 4.705, 7.878], [8.511, 2.494, 12.49], [5.461, 8.327, 14.079], [5.024, 7.121, 13.083], [4.89, 8.663, 6.496], [2.484, 4.984, 14.083], [9.044, 8.682, 15.923], [2.063, 9.543, 11.303], [7.609, 6.174, 10.164], [6.656, 9.067, 10.592], [3.679, 10.112, 8.334], [10.27, 10.38, 7.351], [7.233, 10.238, 9.624], [9.988, 9.17, 8.365], [6.169, 7.696, 6.952], [6.127, 0.39, 8.516], [6.299, 7.329, 10.129], [2.67, 6.574, 14.38], [9.416, 6.224, 5.594], [9.2, 7.764, 6.089], [9.597, 3.111, 10.082], [4.49, 1.488, 17.034], [3.39, 7.293, 13.108], [0.655, 7.165, 10.982], [1.656, 8.385, 10.317], [8.571, 9.499, 9.042], [10.389, 3.931, 8.89], [5.655, 7.269, 11.666], [7.834, 1.083, 10.398], [7.046, 3.672, 10.642], [2.672, 7.176, 9.786], [8.051, 8.138, 14.796], [9.216, 4.729, 6.248], [3.746, 9.859, 6.714], [6.428, 7.874, 8.575], [5.076, 3.48, 6.086], [2.205, 9.547, 6.174], [0.645, 10.102, 6.018], [0.906, 2.618, 6.349], [0.977, 9.071, 8.985], [0.717, 1.18, 5.546], [5.326, 5.885, 9.704], [3.995, 2.358, 6.615], [5.842, 6.102, 6.653], [2.51, 2.918, 6.223], [4.596, 0.791, 8.997], [4.259, 0.942, 10.541], [0.59, 2.769, 7.969], [10.373, 3.712, 5.672], [9.988, 9.91, 15.423], [10.183, 8.895, 5.323], [6.607, 6.002, 16.008], [6.972, 1.832, 14.689], [3.45, 6.816, 15.824], [9.809, 4.621, 22.855], [8.052, 3.261, 20.496], [8.125, 4.705, 19.115], [1.23, 7.218, 14.715], [1.06, 0.486, 23.148], [6.309, 8.394, 24.245], [2.805, 3.148, 24.247], [6.309, 9.868, 22.856], [4.554, 3.286, 20.948], [9.849, 2.118, 20.564], [6.308, 1.896, 22.662], [1.06, 0.725, 21.02], [6.316, 5.699, 19.099], [4.557, 1.851, 24.62], [1.059, 1.856, 24.62], [4.566, 0.771, 20.948], [6.279, 1.967, 20.548], [9.808, 3.15, 24.247], [2.81, 9.871, 22.861], [9.747, 7.369, 20.527], [6.306, 3.147, 24.247], [9.409, 2.748, 15.056], [1.059, 7.104, 24.621], [9.812, 8.399, 24.249], [9.578, 2.391, 17.02], [2.809, 1.898, 22.662], [2.858, 3.465, 18.974], [4.558, 0.484, 23.147], [4.556, 5.733, 23.14], [8.304, 10.049, 18.955], [6.312, 7.145, 22.658], [4.548, 5.989, 21.015], [8.054, 1.852, 24.618], [1.094, 9.911, 19.354], [1.068, 3.252, 20.792], [2.824, 2.096, 20.559], [8.06, 7.101, 24.614], [1.058, 5.738, 23.144], [6.28, 7.299, 20.447], [1.055, 4.298, 24.674], [8.108, 0.762, 20.927], [7.904, 8.535, 20.353], [10.034, 3.384, 18.791], [4.557, 4.292, 24.668], [1.148, 4.697, 19.292], [1.075, 5.979, 20.958], [9.815, 1.9, 22.664], [2.809, 8.397, 24.247], [5.909, 3.153, 18.859], [8.061, 6.048, 20.987], [1.097, 8.507, 20.828], [5.838, 8.179, 18.519], [8.057, 4.294, 24.67], [6.36, 0.48, 19.033], [9.811, 9.871, 22.86], [8.164, 1.086, 17.333], [2.726, 0.685, 19.061], [6.308, 4.618, 22.855], [2.83, 7.361, 20.584], [9.952, 8.738, 18.977], [4.56, 7.099, 24.614], [2.807, 7.148, 22.66], [9.819, 7.15, 22.661], [2.877, 5.986, 19.056], [8.057, 5.733, 23.143], [2.693, 8.534, 18.858], [2.805, 4.62, 22.858], [8.058, 0.483, 23.147], [4.561, 9.541, 24.672], [8.057, 9.543, 24.673], [1.061, 9.546, 24.677], [4.523, 4.617, 19.473], [1.391, 9.443, 17.068], [5.362, 5.672, 13.709], [2.681, 2.838, 15.601], [9.98, 0.771, 19.031], [7.96, 9.063, 17.134], [3.864, 10.284, 12.984], [1.187, 5.137, 17.197], [7.957, 3.778, 17.282], [4.834, 9.545, 16.593], [0.774, 1.416, 16.644], [2.089, 0.206, 14.749], [6.038, 8.002, 16.185], [6.281, 2.228, 16.806], [9.086, 6.514, 12.757], [9.907, 7.462, 16.568], [1.439, 7.172, 16.925], [1.764, 1.535, 10.549], [4.565, 8.527, 20.667], [7.507, 4.328, 14.125], [0.198, 4.717, 12.694], [9.8, 5.925, 19.089], [4.479, 9.881, 18.8]]}, "structure_after_r2SCAN": {"cell_angstrom": [10.5, 10.5, 30.0], "elements": "Si Si Si O O Si O Si O O O O O Si O Si O Si O O O Si O O Si O O O O O Si Si Si O Si Si O Si O O O O Si O Si O O O O O Si Si O O O Si Si O O O Si O O Si O O O O O O O O O O Hf O Hf Hf Hf O O Hf O O O O O O Hf Hf O Hf Hf O O Hf Hf O O Hf Hf Hf O O O Hf O Hf O Hf Hf O O O O O Hf O O Hf O O O O O O O O O O Hf O O O O O Hf O O Hf O O O Hf O O Ba O O Ba O O O O O Pa Pa Ba O Pa Ba O O O O Pa", "tags": "0111111110000101010111011111001000110011111001111100000000010000100101112111222211211221122121221212212121112212111211221111212112112221212222211111111111111111111111", "positions_angstrom": [[6.223, 4.49, 6.691], [6.68, 4.864, 9.607], [8.264, 2.533, 10.858], [5.828, 3.696, 15.728], [2.516, 2.67, 12.69], [1.909, 5.924, 10.325], [1.021, 4.913, 9.418], [2.118, 4.217, 12.592], [2.788, 4.988, 11.275], [4.187, 0.811, 6.041], [7.568, 8.087, 6.143], [6.368, 3.982, 8.219], [7.666, 4.291, 5.944], [6.749, 4.767, 14.952], [9.73, 7.758, 7.624], [8.578, 2.603, 14.006], [4.166, 2.169, 8.235], [1.673, 10.345, 15.677], [9.373, 4.705, 7.878], [8.735, 2.391, 12.4], [6.134, 8.147, 14.112], [5.785, 6.945, 13.076], [4.89, 8.663, 6.496], [2.96, 4.909, 13.859], [9.859, 8.502, 15.705], [2.27, 9.429, 11.22], [7.818, 6.088, 9.774], [6.563, 9.061, 10.572], [3.679, 10.112, 8.334], [10.27, 10.38, 7.351], [7.21, 10.224, 9.601], [9.988, 9.17, 8.365], [6.169, 7.696, 6.952], [6.127, 0.39, 8.516], [6.558, 7.27, 10.102], [3.336, 6.457, 14.156], [9.416, 6.224, 5.594], [9.2, 7.764, 6.089], [9.617, 3.076, 10.049], [5.165, 1.077, 17.049], [4.163, 7.111, 12.891], [0.867, 7.091, 10.959], [1.78, 8.329, 10.214], [8.571, 9.499, 9.042], [10.389, 3.931, 8.89], [6.731, 7.053, 11.807], [7.798, 1.054, 10.404], [7.128, 3.674, 10.658], [2.744, 7.13, 9.576], [8.758, 7.913, 14.681], [9.216, 4.729, 6.248], [3.746, 9.859, 6.714], [6.428, 7.874, 8.575], [5.076, 3.48, 6.086], [2.205, 9.547, 6.174], [0.645, 10.102, 6.018], [0.906, 2.618, 6.349], [0.977, 9.071, 8.985], [0.717, 1.18, 5.546], [5.478, 5.917, 9.964], [3.995, 2.358, 6.615], [5.842, 6.102, 6.653], [2.51, 2.918, 6.223], [4.596, 0.791, 8.997], [4.324, 0.923, 10.544], [0.59, 2.769, 7.969], [10.373, 3.712, 5.672], [10.73, 9.744, 15.127], [10.183, 8.895, 5.323], [7.202, 5.907, 16.012], [7.412, 1.67, 14.659], [4.104, 6.506, 15.624], [10.417, 4.442, 22.694], [8.676, 3.099, 20.345], [8.674, 4.542, 18.961], [2.028, 7.3, 14.556], [1.668, 0.307, 22.987], [6.917, 8.216, 24.084], [3.413, 2.969, 24.086], [6.917, 9.69, 22.694], [5.145, 3.131, 20.795], [10.442, 1.903, 20.381], [6.917, 1.717, 22.501], [1.632, 0.553, 20.85], [6.898, 5.684, 18.912], [5.165, 1.672, 24.459], [1.667, 1.678, 24.459], [5.185, 0.595, 20.742], [6.907, 1.871, 20.422], [10.417, 2.971, 24.086], [3.418, 9.692, 22.7], [10.395, 7.167, 20.386], [6.914, 2.968, 24.085], [9.93, 2.466, 14.867], [1.667, 6.926, 24.459], [10.42, 8.22, 24.088], [10.191, 2.201, 16.838], [3.417, 1.72, 22.5], [3.474, 3.333, 18.837], [5.167, 0.306, 22.985], [5.165, 5.554, 22.979], [8.789, 9.736, 18.866], [6.92, 6.966, 22.497], [5.161, 5.841, 20.868], [8.663, 1.673, 24.457], [1.65, 9.736, 19.172], [1.659, 3.08, 20.624], [3.402, 1.953, 20.404], [8.668, 6.923, 24.452], [1.666, 5.559, 22.983], [6.956, 7.189, 20.322], [1.663, 4.12, 24.512], [8.684, 0.599, 20.798], [8.631, 8.382, 20.455], [10.647, 3.181, 18.627], [5.165, 4.114, 24.507], [1.722, 4.518, 19.114], [1.698, 5.804, 20.781], [10.423, 1.722, 22.502], [3.418, 8.218, 24.086], [6.584, 3.141, 18.766], [8.647, 5.849, 20.825], [1.703, 8.342, 20.676], [6.983, 8.458, 18.526], [8.665, 4.115, 24.508], [7.0, 0.532, 18.844], [10.419, 9.692, 22.699], [8.757, 0.945, 17.088], [3.292, 0.537, 18.938], [6.916, 4.439, 22.694], [3.433, 7.214, 20.413], [10.519, 8.519, 18.848], [5.168, 6.921, 24.452], [3.416, 6.969, 22.499], [10.428, 6.972, 22.5], [3.482, 5.868, 18.872], [8.666, 5.554, 22.981], [3.308, 8.423, 18.726], [3.414, 4.442, 22.697], [8.667, 0.304, 22.986], [5.169, 9.362, 24.511], [8.666, 9.364, 24.511], [1.669, 9.368, 24.516], [5.118, 4.503, 19.34], [2.0, 9.322, 16.926], [5.957, 5.488, 13.738], [3.334, 2.673, 15.329], [10.482, 0.534, 18.861], [8.793, 8.977, 16.883], [4.357, 9.972, 12.67], [1.821, 5.029, 17.051], [8.554, 3.578, 17.122], [5.234, 8.997, 16.664], [1.418, 1.28, 16.449], [2.82, 0.094, 14.614], [6.892, 7.962, 16.119], [6.907, 2.044, 16.811], [9.361, 6.267, 12.598], [10.721, 7.308, 16.374], [2.249, 7.024, 16.759], [1.79, 1.421, 10.638], [5.201, 8.34, 20.421], [8.057, 4.169, 14.188], [0.581, 4.586, 12.574], [10.367, 5.713, 18.946], [5.094, 9.829, 18.7]]}, "run_times": ["melt and quench of 2 cells with the learned potential PET-MAD, 64 runs (166 atoms): 2,533 to 7,048 s each on 4 vCPUs (AMD EPYC, Intel Xeon).", "r²SCAN relaxation, 128 runs (166 atoms): 292 to 1,799 s each on 16 vCPUs (AMD EPYC, Intel Xeon).", "HSE06 single point, 4 runs (166 atoms): 450 to 884 s each on 16 vCPUs (AMD EPYC, Intel Xeon)."]}